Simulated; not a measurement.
{"formula": "ErCrO4", "space_group": "I4_1/a", "property": "electric field gradients and quadrupole couplings", "method": {"name": "r²SCAN+U (U = 1 eV on Cr)", "program": "our DFT code", "known_error": "In our tests on 74 crystals, none a known magnet or with a U, 83 quadrupole couplings lay typically 10% from the measured ones, but small ones can be far off, and in four salts with nearly degenerate d orbitals Fe's Mössbauer splittings were mostly 1.6 to 3 times too large."}, "notes": ["The gradients are for atoms at rest. Vzz is the tensor's principal value of largest size. A coupling is the size of eQVzz/h, for the isotope's tabulated quadrupole moment Q (Stone, IAEA, INDC(NDS)-0833, 2021).", "The gradients are those of the magnetic state, whose order, uneven filling of the orbitals or slight distortion can give a site a gradient or an asymmetry that the structure's symmetry forbids. Where it makes a site's atoms differ, the largest is given. An NQR line leaves out the hyperfine field of that order, which would split it.", "Any hyperfine field from the 4f moments of Er is left out.", "The remaining notes are on the crystal's structure and ground state.", "A real form can lie above another if it is made at high pressure or temperature. DFT can also misrank two forms, as r²SCAN puts rutile above anatase, and hcp Co above bcc.", "Er is calculated as trivalent, with its 4f electrons held in the core, so their moment and levels are left out. Its PAW file is pslibrary's, regenerated with an added f projector that was set by agreement with VASP.", "r²SCAN+U can choose the wrong magnetic order, or give one to a crystal that really has none."], "caution": "The crystal's structure or ground state is in some doubt; see the notes after the results.", "structure": {"origin_choice": 2, "cell": {"a": 4.963, "c": 11.11}, "sites": [["Er", "4a", 0, 0.25, 0.125], ["Cr", "4b", 0, 0.25, 0.625], ["O", "16f", 0.1458, 0.0085, 0.297]], "relaxed_in": "r²SCAN+U (U = 1 eV on Cr)", "starting_structure": "a calculated one from the Materials Project"}, "values": {"sites": {"Er": {"Vzz_1e21_V_per_m2": null}, "Cr": {"Vzz_1e21_V_per_m2": -4.14, "asymmetry": 0.0, "isotope": "53Cr", "quadrupole_coupling_size_MHz": 15.0, "highest_NQR_line_MHz": 7.51}, "O": {"Vzz_1e21_V_per_m2": 5.27, "asymmetry": 0.68, "Vzz_axis": "towards a neighbouring Cr", "isotope": "17O", "quadrupole_coupling_size_MHz": 3.26, "highest_NQR_line_MHz": 0.911}}}, "ground_state": {"method": "r²SCAN+U", "program": "our DFT code", "energy_above_hull_meV_per_atom": 10, "magnetic_order_without_4f_moments": "antiferromagnetic", "kind_of_order_is_decided_in_this_method": false}, "notes_on_the_results": {"notes": ["In 10²¹ V/m², Vzz comes out as −3.27 (asymmetry 0.00) at Er. That isn't given as a value, since the 4f electrons are frozen as a round shell, which leaves out their own gradient.", "By Löwdin's projections, O's p orbital along the axis of Vzz holds 1.52 electrons, and the two across it 1.67 each on average. These counts move charge from anions to cations, so they compare only between sites with like neighbours, and to about 0.03 electron. In our tests an imbalance of under 0.2 electron followed the gradient poorly.", "The remaining notes are on the crystal's structure and ground state.", "The crystal lies 10 meV per atom above another structure of this formula, one from the Materials Project in space group I4_1/amd.", "The magnetic order is undecided, since the lowest states are too close to rank with confidence.", "The gap depends on the order: in r²SCAN+U and on the same k-points, another state, with a net moment of 1.0 μB per formula unit, has a gap that is 0.31 eV narrower.", "The electrons with a U may settle in several states, and this is the lowest that a search found in this cell.", "In our tests on oxides of tetravalent or pentavalent Cr, so narrow a gap in r²SCAN with a U was typically a quarter of HSE06's. So it may be several times too narrow, though the only one that we could set against measurement was too wide."]}, "run_times": {"this_property": ["Our DFT code, r²SCAN+U single point with electric field gradients (12 atoms, 288 k-points, spin-polarised): 49 s on 4 vCPUs (AMD EPYC).", "Our DFT code, r²SCAN+U single point (12 atoms, 288 k-points, spin-polarised): 54 s on 4 vCPUs (AMD EPYC).", "Together these used 6.9 vCPU-minutes."]}}